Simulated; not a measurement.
{"formula": "BaMnO3", "space_group": "P6_3cm", "property": "altermagnetism and spin splitting", "method": {"name": "r²SCAN+U (U = 1.7 eV on Mn)", "program": "dft", "known_error": "Its classing of a given order agreed with a second analysis for all 137 antiferromagnets in our tests, and r²SCAN overstated the largest splitting by 40% in the one metal that we set against photoemission (Yang et al., arXiv:2405.12575)."}, "notes": ["These values belong to the calculated collinear order, which may well not be the real one, and another order would have others.", "The remaining notes are on the crystal's structure and ground state.", "In our tests on oxides, the gap in r²SCAN with a U missed measured ones by 0.5 eV on average, and was about as often too wide as too narrow.", "r²SCAN+U can choose the wrong magnetic order, or give one to a crystal that really has none."], "structure": {"cell": {"a": 9.906, "c": 4.868}, "sites": [["Ba", "6c", 0.3338, 0, 0], ["Mn", "2a", 0, 0, 0.1899], ["Mn", "4b", "1/3", "2/3", 0.2934], ["O", "6c", 0.1477, 0, 0.4378], ["O", "12d", 0.1856, 0.5188, 0.545]], "relaxed_in": "r²SCAN+U (U = 1.7 eV on Mn)", "starting_structure": "a calculated one from the Alexandria database"}, "values": {"is_altermagnet": true, "largest_spin_moment_within_a_sphere_μB": 2.54, "wave_type": "g", "mean_splitting_in_the_top_1_eV_of_filled_states_eV": 0.005, "mean_splitting_in_the_bottom_1_eV_of_empty_states_eV": 0.005, "largest_splitting_in_those_filled_states_eV": 0.067, "is_clearly_below_other_sorts_of_order": false, "best_other_order_less_best_altermagnet_meV_per_magnetic_atom": 0.1}, "measured": ["Measured: ordered moment 1.31 μB (for Mn, at 1.7 K, by neutron diffraction, on a powder)."], "ground_state": {"method": "r²SCAN+U", "program": "dft", "energy_above_hull_meV_per_atom": 0, "magnetic_order": "antiferromagnetic"}, "notes_on_the_results": {"notes": ["In the calculated order, spins are opposed in all of the Mn1–Mn1 pairs at 2.43 Å and in all of the Mn2–Mn2 pairs at 2.43 Å. An element's sites are numbered as they come in the structure. The real crystal's pattern can be another.", "It is an altermagnet, of g-wave type. No translation or inversion takes one spin's atoms to the other's, but a glide reflection does. So the two spins' bands are split, with a sign that changes across four surfaces through Γ. Of the orders that were searched, the best that isn't an altermagnet lies within 0.5 meV per Mn of it, which is too close to rank. The two oppose about the same shares of the near pairs of spins, so a list of orders by those shares may show them as one. An order that alternates from cell to cell is no altermagnet. For each of the 3 distinct ways to double the cell, the one that is most like this order was also run, with no atom moved from this order's own relaxed structure. The lowest of those, which alternates across the (100) planes, lies within 0.5 meV per Mn of it, which is too close to rank. The energy that is given for the best other order counts the lowest of the doubled cells too.", "The splittings leave out spin–orbit coupling, and are between each band and the same band of the other spin at its k-point. A mean splitting is over a mesh of 251 k-points that is skewed to keep off the planes where symmetry allows no splitting. The largest splitting found in the top 1 eV of the filled states is 0.067 eV, between −0.79 and −0.73 eV from the valence top, at a point near k = (0.32, 0.3, 0.28). Bands are paired in order of energy, which understates a splitting where they cross. Here k is in the reciprocal axes of the conventional cell."]}, "run_times": {"this_property": ["r²SCAN+U single point with band energies (30 atoms, 128 k-points, bands at 125 k-points, spin-polarised): 4.1 min on 16 vCPUs (Intel Xeon).", "r²SCAN+U single point, 4 runs (spin-polarised): from 19 s (30 atoms, 96 k-points) to 51 s (60 atoms, 48 k-points) on 16 vCPUs (AMD EPYC), summing to 2.4 min.", "Together these used 1.7 vCPU-hours."]}}